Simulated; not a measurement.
{"formula": "SrHI", "space_group": "P4/nmm", "property": "Seebeck coefficient against doping and temperature", "of": {"carriers": "electrons"}, "method": {"name": "Boltzmann equation at a constant relaxation time, on HSE06's bands with spin–orbit coupling, as our own script fitted them to its levels and r²SCAN's", "program": "The DFT code and BoltzTraP2 26.3.1", "known_error": "In our only tests with gaps over 1 eV in r²SCAN, on three oxides and TiCoSb, whose gaps reach 2.2 eV, it fell short of all 14 measured coefficients, typically by a third. Our checks add no k-points between the lines that a note describes, so a value can occasionally be off by several times what they show, above all where many bands cross near an edge, as in a supercell."}, "notes": ["Each mass is that of one parabolic band with as many electrons and the same conductivity or Seebeck coefficient.", "The values without an axis are for grains of all orientations side by side.", "While one sign of carrier conducts, the coefficient depends on how the relaxation time changes with energy, and not on its length. The second set of values has scattering in proportion to the density of states, which in doped crystals missed measurements by more, nearly always falling short, and sometimes had the wrong sign.", "Doping only moves the Fermi level in the static crystal's bands, which is crude at 10²¹ per cm³. Phonon drag and polarons are left out, and whether the crystal can be so doped or so heated isn't calculated.", "The remaining notes are on the crystal's structure and ground state.", "The gap in r²SCAN+rVV10 is typically 20 to 30% too narrow, by our tests.", "With spin–orbit coupling a gap in r²SCAN+rVV10 is usually too narrow, so it needn't be nearer the real one than the gap without."], "structure": {"origin_choice": 2, "cell": {"a": 4.303, "c": 8.381}, "sites": [["Sr", "2c", 0.25, 0.25, 0.1551], ["H", "2a", 0.75, 0.25, 0], ["I", "2c", 0.25, 0.25, 0.6678]], "relaxed_in": "r²SCAN+rVV10", "starting_structure": "a calculated one from the Materials Project"}, "values": {"net_doping_per_cm3": [1e+18, 1e+19, 1e+20, 1e+21], "seebeck_coefficient_microvolt_per_K": {"300 K": [-446, -254, -104, -34], "600 K": [-556, -360, -183, -69], "900 K": [-625, -428, -241, -102]}, "seebeck_coefficient_with_scattering_by_density_of_states_microvolt_per_K": {"300 K": [-392, -200, -50, -4], "600 K": [-482, -286, -112, -10], "900 K": [-541, -344, -160, -26]}, "seebeck_coefficient_by_axis_microvolt_per_K": {"a": {"300 K": [-447, -255, -108, -35], "600 K": [-562, -366, -189, -68], "900 K": [-630, -433, -245, -98]}, "c": {"300 K": [-444, -251, -98, -32], "600 K": [-548, -352, -174, -71], "900 K": [-618, -421, -235, -110]}}, "conductivity_over_relaxation_time_1e18_per_ohm_m_s": {"300 K": [0.067, 0.67, 6.4, 52], "600 K": [0.063, 0.63, 6.1, 50], "900 K": [0.059, 0.58, 5.7, 46]}, "conductivity_over_relaxation_time_by_axis_1e18_per_ohm_m_s": {"a": {"300 K": [0.057, 0.57, 5.6, 50], "600 K": [0.056, 0.56, 5.5, 48], "900 K": [0.053, 0.53, 5.2, 44]}, "c": {"300 K": [0.086, 0.86, 7.9, 55], "600 K": [0.078, 0.78, 7.3, 53], "900 K": [0.07, 0.69, 6.6, 52]}}, "fermi_level_above_the_conduction_band_bottom_eV": {"300 K": [-0.07, 0.0, 0.1, 0.37], "600 K": [-0.2, -0.07, 0.07, 0.35], "900 K": [-0.35, -0.17, 0.03, 0.32]}, "conductivity_mass_in_electron_masses": {"300 K": [0.42, 0.42, 0.44, 0.54], "600 K": [0.45, 0.45, 0.46, 0.57], "900 K": [0.48, 0.48, 0.5, 0.61]}, "seebeck_mass_in_electron_masses": {"300 K": [0.69, 0.7, 0.81, 1.1], "600 K": [0.81, 0.82, 0.89, 1.2], "900 K": [0.93, 0.93, 0.98, 1.2]}, "highest_power_factor_over_relaxation_time_1e10_W_per_m_K2_s": {"300 K": 7.3, "600 K": 24, "900 K": 49}, "doping_at_that_power_factor_per_cm3": {"300 K": 2e+20, "600 K": 4e+20, "900 K": 9e+20}, "seebeck_coefficient_at_that_power_factor_microvolt_per_K": {"300 K": -77, "600 K": -99, "900 K": -106}, "with_a_coefficient_of_at_least_100_microvolt_per_K": {"highest_power_factor_over_relaxation_time_1e10_W_per_m_K2_s": {"300 K": 6.9, "600 K": 24}, "doping_at_that_power_factor_per_cm3": {"300 K": 1e+20, "600 K": 4e+20}, "seebeck_coefficient_at_that_power_factor_microvolt_per_K": {"300 K": -101, "600 K": -101}}, "gap_of_these_bands_eV": 3.93}, "ground_state": {"method": "r²SCAN+rVV10", "program": "dft", "energy_above_hull_meV_per_atom": 0, "magnetic_order": "none"}, "notes_on_the_results": {"notes": ["The bands are r²SCAN's, corrected by a fit to HSE06's own levels at 42 k-points. Near the edges the fit misses a point that is left out of it by about 2 meV, on average.", "The bands have a gap of 3.93 eV, against a gap of 3.57 eV in r²SCAN with spin–orbit coupling.", "Within 0.3 eV of their bottom, the conduction bands have minima at M (one valley, shared by 2 bands) and at Z (one valley, 0.10 eV higher). Valleys with a barrier of under 15 meV between them count as one. Where two bands cross, the interpolation can make the crossing look like a valley.", "The sums count the calculated bands' states within 1.2 eV of the band edges, with BoltzTraP2's limit on the Fermi function's argument (fd._FD_XMAX) set to 60. For the second set, our script finds the mean squared velocity at each energy in bins of 0.005 meV, on up to eight randomly shifted k-meshes.", "BoltzTraP2 interpolated the bands from 382 k-points that symmetry leaves distinct, and misses further points near the edges by about 1 meV. The crystal's lattice planes lie up to 8.4 Å apart, so each k-point near a band edge was put on a line of 12 across the zone, at right angles to those planes. As a check, the sums were repeated with lines of half as many, and with a Fourier series that is smoother from one line to the next, each time with other random shifts. That changes the given tables of Seebeck coefficients and conductivities by 3% or less, with a coefficient's size taken as at least 86 μV/K and at most 500.", "The highest power factor is sought among the dopings of 10¹⁷ to 10²¹ per cm³ that give the coefficient the carriers' own sign, and leave the Fermi level within 0.5 eV of the gap. At 300 and 600 K its coefficient is under 100 μV/K in size, so the carriers' own conduction of heat would leave a poor thermoelectric."]}, "run_times": {"this_property": ["r²SCAN single point, 2 runs (6 atoms): 5 s (216 k-points) and 7 s (64 k-points) on 4 vCPUs (AMD EPYC).", "r²SCAN single point with band energies, 2 runs (6 atoms, 64 k-points): 6 s (bands at 19 k-points) and 7 s (bands at 64 k-points) on 4 vCPUs (AMD EPYC).", "r²SCAN+SOC single point with band energies, 2 runs (6 atoms, 64 k-points): 8 s (bands at 12 k-points) and 17 s (bands at 32 k-points) on 4 vCPUs (AMD EPYC).", "r²SCAN+SOC single point with band energies, 2 runs (6 atoms, 64 k-points): 9 s (bands at 46 k-points) and 12 s (bands at 90 k-points) on 16 vCPUs (AMD EPYC).", "Gaussian-process model of a hybrid's correction to the bands, 3 runs: 1 s each on 4 vCPUs (AMD EPYC), summing to 3 s.", "HSE06+SOC single point with band energies, 2 runs (6 atoms, 75 k-points, light settings): 49 s (bands at 18 k-points) and 51 s (bands at 12 k-points) on 16 vCPUs (AMD EPYC).", "r²SCAN+SOC single point with band energies, 2 runs (6 atoms, 64 k-points): 29 s (bands at 131 k-points) and 30 s (bands at 130 k-points) on 16 vCPUs (Intel Xeon).", "BoltzTraP2, band interpolation and Boltzmann transport, 3 runs (6 atoms, 5 bands): from 8 s to 8 s (both of those: 382 irreducible k-points) on 4 vCPUs (AMD EPYC), summing to 24 s.", "BoltzTraP2, band interpolation and search for valleys (6 atoms, 5 bands, 127 irreducible k-points): 3 s on 4 vCPUs (AMD EPYC).", "Together these used 53 vCPU-minutes."]}}